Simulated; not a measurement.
{"material": "amorphous Sn₅₁Al₃₀Ga₁₉ oxide", "nominal_atomic_percent": {"Al": 10.89, "Ga": 6.9, "O": 63.7, "Sn": 18.51}, "how_its_cells_were_made": "The learned potential PET-MAD-S 1.6 cooled 6 melts of about 101 atoms (starting temperature 3300 to 3800 K) at 74 to 84 K/ps, with its pressure corrected to DFT's, to 45% of their starting temperature, and then to 300 K in a few ps. VASP, in r²SCAN+rVV10 without spin, then relaxed each glass's atoms and volume at 0 K. Springs kept the hot anions from pairing. So fast a quench leaves more disorder than a real glass has, and the composition may really crystallise or unmix.", "cells": 6, "density": {"method": "The volume that VASP's r²SCAN+rVV10 gave after the learned potential's quench.", "known_error": "It was 4% from the measured density (root mean square) in 45 oxide glasses and dense films.", "g_per_cm3": 5.56}, "thermal_conductivity": {"method": "Calculated by the harmonic theory of Allen and Feldman, in r²SCAN+rVV10 without spin, by our plane-wave PAW DFT code. That relaxed each cell's atoms again at its volume, to 0.003 eV/Å, and found its force constants by perturbation theory, at 500 eV and Γ. They were interpolated to 4×4×4 wavevectors, with the long-ranged forces of the Born charges. A mode's diffusivity sums its couplings to the others by the heat flux, and we gave that sum's delta function a Gaussian's standard deviation of 1.2 to 1.3 meV, which is four spacings of the lower half of the modes. The modes have Bose–Einstein statistics, and the structure is frozen at every temperature. Anharmonicity, the long free paths of sound waves, any electrons' heat and a film's interfaces are left out.", "known_error": "It usually reads low, and it failed its check on films. For about 55 bulk oxide glasses at room temperature, it gave a median 0.8 of the measured value, and 0.65 to 1.1 for eight in ten. About a quarter of those were measured as diffusivities, which we multiplied by our own heat capacities. For 19 oxide and nitride films the median was 0.8 too, but that range was 0.5 to 1.6, and it predicted the changes between one laboratory's films no better than assuming none. In–Zn and In–Ga–Zn oxides read 0.45 to 0.75, and no oxide of Hf or Zr could be checked. Other temperatures are nearly unchecked, and the cold values can be much lower still, as Si₃N₄'s was at 100 K.", "numerical_tests": "In tests on three to fourteen oxide cells each, other k-points, a higher cutoff or HSE06 moved the value at 300 K by under 2%. Twice the atoms moved Al₂O₃'s by 2%, and SiO₂'s by −1 ± 8%. VASP's force constants, with our own sum, agreed within 3% in two cells.", "cautions": ["Some of these results are doubtful; see the notes after them."], "at_300_k_w_per_m_k": 0.877, "its_standard_error_over_the_cells": 0.01, "by_cell_at_300_k_w_per_m_k": {"1": 0.862, "2": 0.82, "3": 0.862, "4": 0.907, "5": 0.894, "6": 0.915}, "thermal_diffusivity_at_300_k_mm2_per_s": 0.351, "by_temperature_w_per_m_k": {"100 K": 0.429, "150 K": 0.599, "200 K": 0.723, "250 K": 0.813, "300 K": 0.877, "400 K": 0.958, "500 K": 1.0, "600 K": 1.03}, "notes_on_the_results": {"cautions": ["In cell 4, some interpolated modes away from Γ are imaginary, and are left out."]}}, "minimum_thermal_conductivity": {"method": "Cahill and Pohl's formula, for comparison, with the speeds of sound from Voigt's averages of VASP's r²SCAN+rVV10 elastic constants. For those a learned potential proposed how the ions follow a strain.", "known_error": "For about 75 oxides and nitrides, the value at 300 K was a median 1.0 times the measured one, and 0.7 to 1.6 for eight in ten. Such cells' Young's moduli average about a fifth under the measured ones, so the speeds are probably a tenth low.", "longitudinal_and_transverse_speeds_km_per_s": [5.93, 3.13], "at_300_k_w_per_m_k": 1.1, "at_high_temperature_w_per_m_k": 1.3}, "thermodynamics": {"method": "Our harmonic sums over the same r²SCAN+rVV10 modes of our DFT code, at constant volume.", "known_error": "They weren't checked against measurements. They leave out anharmonicity, expansion, the glass transition and the configurational entropy.", "heat_capacity_j_per_g_k": {"100 K": 0.168, "150 K": 0.264, "200 K": 0.342, "250 K": 0.403, "300 K": 0.45, "400 K": 0.51, "500 K": 0.546, "600 K": 0.567}, "vibrational_entropy_at_300_k_j_per_k_and_mole_of_atoms": 17.5, "zero_point_energy_mev_per_atom": 75.5}, "vibrations": {"method": "Our sums over the same harmonic r²SCAN+rVV10 modes and Allen–Feldman diffusivities of our DFT code, with the cells pooled. A participation ratio is 1 where all atoms share a mode's energy equally.", "known_error": "They weren't checked against measurements. In four cells of various glasses, VASP's wavenumbers agreed within about 5 cm⁻¹ (root mean square). So small a cell describes the lowest band poorly, and overstates a localised mode's participation ratio.", "columns": ["per cent of the modes", "their mean diffusivity in mm²/s", "per cent of the conductivity at 300 K", "their mean participation ratio at Γ", "per cent of the infrared intensity at Γ, by the Born charges of every cell"], "by_wavenumber_per_cm": {"0 to 100": [6.0, 0.716, 16.9, 0.24, 1.1], "100 to 200": [17.0, 0.447, 28.8, 0.32, 4.3], "200 to 300": [16.3, 0.349, 20.1, 0.4, 11.0], "300 to 400": [13.2, 0.267, 11.2, 0.38, 14.9], "400 to 500": [12.6, 0.259, 8.9, 0.33, 17.3], "500 to 600": [11.9, 0.257, 7.0, 0.3, 20.2], "600 to 700": [9.7, 0.232, 4.2, 0.24, 15.4], "700 to 800": [8.5, 0.184, 2.3, 0.17, 10.4], "800 to 900": [4.1, 0.099, 0.5, 0.07, 4.3], "900 to 1000": [0.6, 0.033, 0.0, 0.02, 1.0], "1000 to 1100": [0.1, 0.026, 0.0, 0.02, 0.2]}}, "dielectric_response": {"method": "Perturbation theory in r²SCAN+rVV10 by our DFT code, on a shifted 2×2×2 mesh, with the ions' part from the harmonic modes at Γ. One soft mode can dominate that part in a cell, so these are medians over every cell.", "known_error": "These weren't themselves checked against measurements. In 356 oxide cells both constants were a median 2% above those of a method in VASP, whose static constant erred by about 25% against measured oxides. That one was 1.6 to 1.8 times too high for five of nine films with much La or Zr, and only 0.4 to 0.6 of the four highest measured constants, those of Nb₂O₅, SrTa₂O₆, LaLuO₃ and a bismuth borate.", "electronic_dielectric_constant": 3.79, "static_dielectric_constant": 13.6, "mean_born_charges_e": {"Al": 2.97, "Ga": 3.02, "O": -2.01, "Sn": 4.02}}, "run_times": ["r²SCAN+rVV10 relaxation, perturbation theory with a field and Allen–Feldman sums in our DFT code, 6 runs (99 to 102 atoms): 469 to 558 s each on 16 vCPUs (AMD EPYC)."]}